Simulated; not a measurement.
{"formula": "Rb2BeTiSe4", "space_group": "Fddd", "property": "spin–orbit splittings at the band edges", "method": {"name": "r²SCAN with spin–orbit coupling", "program": "dft", "known_error": "In our tests on 11 semiconductors with no atom heavier than tellurium, r²SCAN's split-off energies were typically 5% under the measured ones (in Carrier and Wei, arXiv:cond-mat/0403409), while its gaps are usually too narrow, and its spin splittings have had only one test against measurement (Sakano et al., arXiv:1205.3005)."}, "notes": ["The bands, and so the gap, were made self-consistent with spin–orbit coupling, with no atom moved.", "The crystal has an inversion, which with time reversal keeps every level twofold, so no band's spins are split.", "The remaining notes are on the crystal's structure and ground state.", "The gap in r²SCAN+rVV10 is typically 20 to 30% too narrow, by our tests."], "structure": {"origin_choice": 2, "cell": {"a": 5.677, "b": 13.623, "c": 24.41}, "sites": [["Rb", "16g", 0.125, 0.125, 0.4471], ["Be", "8a", 0.125, 0.125, 0.125], ["Ti", "8b", 0.125, 0.125, 0.625], ["Se", "32h", 0.112, 0.2794, 0.3219]], "relaxed_in": "r²SCAN+rVV10", "starting_structure": "a calculated one from the Alexandria database"}, "values": {"r²SCAN_gap_without_the_coupling_eV": 1.92, "r²SCAN_gap_with_the_coupling_eV": 1.91, "valence_top_at": "Γ", "conduction_bottom_at": "Γ", "valence_spin_splitting_meV": 0, "valence_spin_splitting_coefficient_α_eV_Å": 0, "conduction_spin_splitting_meV": 0, "conduction_spin_splitting_coefficient_α_eV_Å": 0}, "ground_state": {"method": "r²SCAN+rVV10", "program": "dft", "energy_above_hull_meV_per_atom": 0, "magnetic_order": "none"}, "notes_on_the_results": {"notes": ["Without the coupling, neither edge is a threefold level that lies clear of the other bands, so no split-off energy is given."]}, "run_times": {"this_property": ["r²SCAN single point, 2 runs (16 atoms): 19 s (20 k-points) and 41 s (80 k-points) on 4 vCPUs (Intel Xeon).", "r²SCAN single point with band energies (16 atoms, 20 k-points, bands at 63 k-points): 23 s on 16 vCPUs (Intel Xeon).", "r²SCAN single point with band energies (16 atoms, 20 k-points, bands at 5 k-points): 21 s on 4 vCPUs (Intel Xeon).", "r²SCAN+SOC single point with band energies (16 atoms, 20 k-points, with a search for the band edges over many further k-points): 26 s on 16 vCPUs (Intel Xeon).", "Together these used 18 vCPU-minutes."]}}